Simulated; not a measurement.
{"formula": "Sc5Al", "space_group": "Cmmm", "property": "electric field gradients and quadrupole couplings", "method": {"name": "r²SCAN", "program": "dft", "known_error": "In our tests on 74 crystals, none a known magnet or with a U, 83 quadrupole couplings lay typically 10% from the measured ones, but small ones can be far off, and in four salts with nearly degenerate d orbitals Fe's Mössbauer splittings were mostly 1.6 to 3 times too large."}, "notes": ["The gradients are for atoms at rest. Vzz is the tensor's principal value of largest size. A coupling is the size of eQVzz/h, for the isotope's tabulated quadrupole moment Q (Stone, IAEA, INDC(NDS)-0833, 2021). A site's number counts its element's sites in the structure's order.", "The gradients are those of the magnetic state, whose order, uneven filling of the orbitals or slight distortion can give a site a gradient or an asymmetry that the structure's symmetry forbids. Where it makes a site's atoms differ, the largest is given. An NQR line leaves out the hyperfine field of that order, which would split it."], "caution": "Some of these results are doubtful; see the notes after them.", "values": {"sites": {"Sc1": {"Vzz_1e21_V_per_m2": 0.67, "asymmetry": 0.52, "isotope": "45Sc", "quadrupole_coupling_size_MHz": 3.54, "highest_NQR_line_MHz": 0.737}, "Sc2": {"Vzz_1e21_V_per_m2": 0.69, "asymmetry": 0.12, "isotope": "45Sc", "quadrupole_coupling_size_MHz": 3.67, "highest_NQR_line_MHz": 0.785}, "Sc3": {"Vzz_1e21_V_per_m2": -0.78, "asymmetry": 0.15, "isotope": "45Sc", "quadrupole_coupling_size_MHz": 4.15, "highest_NQR_line_MHz": 0.888}, "Al": {"Vzz_1e21_V_per_m2": 0.52, "asymmetry": 0.83, "Vzz_axis": "along b", "isotope": "27Al", "quadrupole_coupling_size_MHz": 1.85, "highest_NQR_line_MHz": 0.503}}}, "structure": {"cell": {"a": 4.49, "b": 13.814, "c": 4.45}, "sites": [["Sc", "2a", 0, 0, 0], ["Sc", "4i", 0, 0.3353, 0], ["Sc", "4j", 0, 0.1583, 0.5], ["Al", "2c", 0.5, 0, 0.5]], "relaxed_in": "r²SCAN", "starting_structure": "a calculated one from the Alexandria database"}, "ground_state": {"method": "r²SCAN", "program": "dft", "energy_above_hull_meV_per_atom": 56, "magnetic_order": "antiferromagnetic"}, "notes_on_the_results": {"notes": ["By Löwdin's projections, Al's p orbital along the axis of Vzz holds 0.98 electrons, and the two across it 1.00 each on average. These counts move charge from anions to cations, so they compare only between sites with like neighbours, and to about 0.03 electron. In our tests an imbalance of under 0.2 electron followed the gradient poorly.", "At Sc1, Sc2 and Sc3, a coarser mesh of k-points may change the gradient by up to a quarter, or by 0.04 × 10²¹ V/m² where it is small.", "Where the asymmetry is near 1, Vzz's sign and axis say little.", "The remaining notes are on the crystal's structure and ground state.", "DFT often gives a metal weak moments that the real one lacks, so this one's may not be real.", "In its magnetic order, a distortion shifts atoms by up to 0.03 Å, which is averaged out in the structure that is given."]}, "run_times": {"this_property": ["r²SCAN single point with electric field gradients, 2 runs (12 atoms, spin-polarised): 53 s (324 k-points) and 98 s (750 k-points) on 16 vCPUs (AMD EPYC).", "r²SCAN single point (12 atoms, 324 k-points, spin-polarised): 65 s on 16 vCPUs (AMD EPYC).", "Together these used 58 vCPU-minutes."]}}